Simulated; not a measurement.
{"formula": "Ca2ZnAl", "space_group": "Fm-3m", "property": "optical response and colour of a metal", "method": {"name": "r²SCAN", "program": "dft", "known_error": "In our tests on 21 metals, its reflectance near 633 nm missed the measured one by 4 percentage points in the median, but by 19 to 28 in copper, TiN and AuAl₂, and in an earlier test by 38 in VN."}, "notes": ["The spectrum is that of independent particles, without local fields or spin–orbit coupling. The free electrons' damping isn't calculated, but taken as 0.1 eV. The transitions between bands are smeared by 0.1 eV, and their lifetimes, which would smooth peaks and dips, are left out.", "A reflectance is a flat surface's at normal incidence, and the colour is that of its mirror reflection in daylight. They and ε are means over polarisations. The film is free-standing and has that mean ε, and the sunlight is AM1.5G. The sphere is far smaller than the wavelength, and a value for a range is a mean over photon energy. The dip is the lowest clear local minimum from 390 to 750 nm, and its place is only rough.", "The lowest plasmon is taken as the first energy at which ε₁ rises through zero with an ε₂ under 2, or under 5 if that zero is sharp. The strongest peak of energy loss can lie far higher. Over 8 eV ε₁ often grazes zero, so the plasmon can be many eV wide, and another zero could have counted. Its energy hasn't been tested against measurement."], "values": {"unscreened_plasma_energy_of_free_electrons_eV": 5.5, "lowest_plasmon_eV": 11.64, "interband_onset_eV": null, "reflectance_percent": {"450 nm": 64, "550 nm": 56, "633 nm": 45, "650 nm": 45}, "permittivity_at_633_nm": {"ε1": 0.57, "ε2": 13}, "dip_in_reflectance": {"wavelength_nm": 640, "reflectance_percent": 45}, "interband_ε2": {"0.5 eV": 39, "0.75 eV": 11, "1 eV": 7.1, "1.25 eV": 6.5, "1.5 eV": 9.0, "2 eV": 13, "3 eV": 6.6, "5 eV": 4.0}, "colour_CIELAB": {"L*": 79, "a*": -5, "b*": -8, "C*": 10}, "sunlight_absorbed_by_an_opaque_piece_percent": 35, "daylight_through_a_10_nm_film_percent": 27, "absorption_of_a_small_sphere_in_water_um2_per_um3": {"400 to 700 nm": 22, "700 to 1350 nm": 9.7}, "mean_interband_ε2_from_800_to_2500_nm": 11}, "structure": {"cell": {"a": 7.392}, "sites": [["Ca", "8c", 0.25, 0.25, 0.25], ["Zn", "4a", 0, 0, 0], ["Al", "4b", 0.5, 0.5, 0.5]], "relaxed_in": "r²SCAN", "starting_structure": "a calculated one from the Alexandria database"}, "ground_state": {"method": "r²SCAN", "program": "dft", "energy_above_hull_meV_per_atom": 64, "magnetic_order": "none"}, "notes_on_the_results": {"notes": ["The mean ε₁ first rises through zero at 1.91 eV, but with an ε₂ of 12 that is too damped to count as a plasmon. The lowest zero that is sharp, or has little loss, is the plasmon at 11.64 eV.", "Up to 8 eV, the mean ε₂ of the transitions between bands has local peaks of 17 at 2.2 eV, 2.7 at 6.1 eV and 2.4 at 7.5 eV. It is already over 1 at 0.3 eV, the lowest energy that is looked at, so no onset is given. A clear window, in which it stays under 1 just above the plasmon, is looked for only where the plasmon lies under 5 eV.", "Between 0.5 and 5 eV, a small sphere of it in water absorbs with its most prominent peak at 1.78 eV, where its cross-section for each volume is 17 μm² per μm³ and ε is −2.1 + 11i. By 5 eV that cross-section has risen further, to 135. The sphere's plasmon needs ε₁ near −3.5 and a small ε₂.", "The remaining notes are on the crystal's structure and ground state.", "Another structure of this formula, one from Alexandria in space group Amm2, lies 21 meV per atom below the crystal."]}, "run_times": {"this_property": ["r²SCAN single point with independent-particle optics (4 atoms, 9×9×9 k-mesh, 57 bands, k·p interpolation between the k-points): 22 s on 4 vCPUs (Intel Xeon)."]}}